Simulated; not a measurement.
{"formula": "CeSbOS2", "space_group": "P2_1/m", "property": "plasma frequency and Fermi velocity", "method": {"name": "r²SCAN+rVV10", "program": "The DFT code and BoltzTraP2 26.3.1", "known_error": "In our tests on 28 metals, its plasma frequencies missed the measured ones by 13% in the median and were mostly too high, most of all in the magnets Fe and FeSn, at 1.7 and 2.6 times the measured."}, "notes": ["BoltzTraP2 interpolated the bands from 16192 irreducible k-points. The sums over the Fermi surface are at 300 K, without spin–orbit coupling. The plasma frequency is Drude's, unscreened. All electrons are taken to have one mean free path λ, which isn't calculated. Correlations that make electrons heavier are left out.", "These are the figures of the magnetic order that is given, and can change much with that order.", "Where Ce's 4f states lie at the Fermi level, their correlation can make the real velocity and plasma frequency far lower.", "The remaining notes are on the crystal's structure and ground state.", "r²SCAN leaves the 4f electron of trivalent Ce at the Fermi level, which can make an insulator a metal. A partly filled 4f shell has several states in r²SCAN, and a calculation can end in one that is up to 0.1 eV per atom above the lowest.", "r²SCAN+rVV10 can give a metal moments that are too large, or that the real one lacks, and can choose the wrong order."], "caution": "Some of these results are doubtful; see the notes after them.", "structure": {"cell": {"a": 3.996, "b": 4.022, "c": 12.849, "beta": 96.7}, "sites": [["Ce", "2e", 0.2114, 0.25, 0.4029], ["Sb", "2e", 0.3085, 0.25, 0.8827], ["O", "2e", 0.7489, 0.25, 0.5005], ["S", "2e", 0.0917, 0.25, 0.1306], ["S", "2e", 0.3254, 0.25, 0.6948]], "relaxed_in": "r²SCAN+rVV10", "starting_structure": "a calculated one, made by putting other elements into a structure from the Materials Project or the Crystallography Open Database and relaxing it with the learned potential PET-OMat"}, "values": {"plasma_frequency_eV": 1.95, "rms_fermi_velocity_1e5_m_per_s": 1.99, "resistivity_times_mean_free_path_1e-16_ohm_m2": 55.6, "lowest_plasma_frequency_eV": 0.19, "highest_plasma_frequency_eV": 2.82, "resistivity_times_mean_free_path_along_best_axis_1e-16_ohm_m2": 28.6, "resistivity_times_mean_free_path_along_worst_axis_1e-16_ohm_m2": 945, "spin_polarisation_of_current_percent": -40}, "ground_state": {"method": "r²SCAN+rVV10", "program": "dft", "energy_above_hull_meV_per_atom": 0, "magnetic_order": "ferromagnetic", "kind_of_order_is_decided_in_this_method": false}, "notes_on_the_results": {"notes": ["The plasma frequency is 2.82 eV along b, 1.85 along a and 0.19 normal to the ab plane, with a root mean square of 1.95.", "The resistivity times λ is 28.6 × 10⁻¹⁶ Ω m² along b, 55.7 along a and 945 normal to the ab plane, with a harmonic mean of 55.6.", "The mean plasma frequency is 1.07 eV for the majority spin and 1.63 eV for the minority spin, which add in squares. In these sums the two spins have 0.71 and 0.04 states per eV and atom, with root-mean-square velocities of 1.12 and 7.32 × 10⁵ m/s. With one relaxation time, the current's spin polarisation is 40%, in favour of the minority spin.", "A plasma frequency under 0.2 eV may be mostly the k-mesh's noise.", "The remaining notes are on the crystal's structure and ground state.", "The crystal's relaxation began in space group P4/nmm with 10 atoms in the primitive cell, and didn't keep that symmetry.", "The magnetic order is undecided, since the lowest states are too close to rank with confidence."]}, "run_times": {"this_property": ["r²SCAN+rVV10 single point with band energies, 34 runs (10 atoms, 420 k-points, spin-polarised): from 21 s (bands at 109 k-points) to 2.3 min (bands at 953 k-points) on 16 vCPUs, summing to 39 min.", "BoltzTraP2, band interpolation and Boltzmann transport, 4 runs (10 atoms, 8 bands): from 6 s (109 irreducible k-points) to 21 s (2,100 irreducible k-points) on 4 vCPUs (Intel Xeon), summing to 40 s.", "BoltzTraP2, band interpolation and Boltzmann transport, 2 runs (10 atoms, 8 bands): 84 s (5,790 irreducible k-points) and 15 min (16,192 irreducible k-points) on 32 vCPUs.", "Together these used 19 vCPU-hours."]}}